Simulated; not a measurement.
{"formula": "Zr4SbN2S", "space_group": "P-6m2", "property": "relaxed structure and formation energy", "method": {"name": "r²SCAN", "program": "dft", "known_error": "On compounds other than oxides and halides in our tests, it missed measured formation enthalpies by 0.06 eV per atom and volumes by 1.6% on average. Its competing phases and elements may have used any of our builds. Put on one zero, their energies agreed within 0.13 meV per atom in nine of ten, but about one magnetic run in fifty ended in another state."}, "notes": ["A learned potential took the relaxation's first steps, and DFT finished it. No distortion of lower symmetry was looked for, except any that an order of spins or orbitals brings, so the crystal may be unstable against one.", "The values with spin–orbit coupling rest on a further run, with no atom moved. All the others leave it out.", "The hull is built from a list of measured and predicted phases of these elements, in the same method. Most of those were relaxed by a learned potential and then loosely by DFT, which in a few left the potential's cell as it was.", "In our tests the cohesive energies of 22 transition metals missed by 0.4 eV per atom on average, and a compound carries its elements' errors in proportion.", "The states at the Fermi level are averaged over about 0.1 eV.", "A label such as Zr1 counts that element's sites, in the structure's order.", "Our list of phases has no other structure of this formula, so none was compared."], "values": {"formation_energy_eV_per_atom": -1.535, "energy_above_hull_meV_per_atom": 110, "cohesive_energy_eV_per_atom": 6.26, "band_gap_eV": 0.0, "states_at_fermi_level_per_eV_per_atom": 0.31, "unenhanced_sommerfeld_coefficient_mJ_per_K2_per_mol_of_atoms": 0.74, "density_g_per_cm3": 7.0, "volume_Å3_per_atom": 16.21, "magnetic_order": "none", "formation_energy_with_spin_orbit_eV_per_atom": -1.535, "band_gap_with_spin_orbit_eV": 0.0, "states_at_fermi_level_with_spin_orbit_per_eV_per_atom": 0.31, "dimensions_of_bonding": 3, "is_polar": false, "nearest_neighbours_Å": {"Zr–N": 2.3, "Zr–S": 2.69, "Zr–Sb": 2.96}, "neighbours": {"Zr1": "3 N at 2.30 Å, 3 S at 2.69 Å and 10 Zr (3 at 3.05, 6 at 3.45 and 1 at 3.62 Å) [ZrN₃S₃ octahedron, angles 80 to 97°]", "Zr2": "3 N at 2.30 Å, 3 Sb at 2.96 Å and 9 Zr (3 at 3.05 and 6 at 3.45 Å)", "Sb": "6 Zr at 2.96 Å and 6 Sb at 3.45 Å", "N": "6 Zr at 2.30 Å", "S": "6 Zr at 2.69 Å"}, "lowest_mixture_of_other_formulas": [{"formula": "ZrN", "space_group": "P6_3/mmc", "share_of_atoms": 0.5, "formation_energy_eV_per_atom": -1.953, "structure_is_from": "our own calculations"}, {"formula": "ZrS", "space_group": "P-6m2", "share_of_atoms": 0.25, "formation_energy_eV_per_atom": -1.859, "structure_is_by_analogy": true}, {"formula": "ZrSb", "space_group": "Cmcm", "share_of_atoms": 0.25, "formation_energy_eV_per_atom": -0.814, "structure_is_from": "the Materials Project"}], "energy_above_that_mixture_meV_per_atom": 110}, "structure": {"cell": {"a": 3.447, "c": 12.599}, "sites": [["Zr", "2g", 0, 0, 0.3565], ["Zr", "2h", "1/3", "2/3", 0.1735], ["Sb", "1a", 0, 0, 0], ["N", "2i", "2/3", "1/3", 0.2656], ["S", "1d", "1/3", "2/3", 0.5]], "relaxed_in": "r²SCAN", "before_relaxation": {"source": "a calculated one from the Open Quantum Materials Database", "space_group": "P-6m2", "cell": {"a": 3.438, "c": 12.717}, "sites": [["Zr", "2g", 0, 0, 0.358], ["Zr", "2h", "1/3", "2/3", 0.1742], ["Sb", "1a", 0, 0, 0], ["N", "2i", "2/3", "1/3", 0.2658], ["S", "1d", "1/3", "2/3", 0.5]]}}, "notes_on_the_results": {"notes": ["Through its 3 N and 3 S, Zr1 shares a face with 1 Zr, edges with 9 Zr, and corners with 9 Zr (Zr–N/S–Zr 137 to 180°). Through its 3 N, Zr2 shares edges with 3 Zr, and corners with 9 Zr (Zr–N–Zr 97 to 180°). That count leaves out Sb.", "The formation energy is relative to ω-Zr (lower in r²SCAN than its usual form), rhombohedral Sb, N₂ molecules and orthorhombic S₈.", "The ZrN in the mixture lies 16 meV per atom below a measured form, which is in space group Fm-3m (COD 1538058).", "No lower state came from starting with parallel spins."]}, "run_times": {"relaxation_and_ground_state": ["The learned potential PET-MAD, first guess at the structure, which DFT may not use (8 atoms): 13 s on 4 vCPUs (AMD EPYC).", "r²SCAN single point, 5 runs (8 atoms): from 8 s (300 k-points, light settings) to 26 s (784 k-points) on 4 vCPUs, summing to 73 s.", "r²SCAN relaxation (8 atoms, 363 k-points, 7 steps): 12 s on 4 vCPUs (AMD EPYC).", "r²SCAN single point with band energies (8 atoms, 576 k-points, bands at 180 k-points): 9 s on 16 vCPUs (AMD EPYC).", "r²SCAN single point with density of states (8 atoms, 243 k-points, 1,944-point k-mesh for the density of states): 24 s on 4 vCPUs (Intel Xeon).", "r²SCAN+SOC single point with density of states (8 atoms, 243 k-points, 1,944-point k-mesh for the density of states): 44 s on 16 vCPUs (Intel Xeon).", "Together these used 22 vCPU-minutes."]}}